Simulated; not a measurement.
{"formula": "MnHfTiO6", "space_group": "P4_2nm", "property": "electronic permittivity and Born charges", "method": {"name": "HSE06 perturbation theory, with the ions held, on the structure from r²SCAN+U (U = 1.7 eV on Mn and 1.4 eV on Ti), in its magnetic order and averaged over that order's domains", "program": "dft", "known_error": "In our tests of HSE06 on 15 magnetic insulators, beside four in which it gave no value or didn't finish, the electronic permittivity was typically 6% from the measured one, and no crystal's mean error was much over 10%, except in two compounds of Eu, whose values were 20 and 51% too high."}, "notes": ["The indices and the reflectance, at normal incidence, hold well below the gap and above the vibrations, and the polarisability is by Clausius and Mossotti's relation. A single permittivity is a mean over directions, and the single index and the reflectance follow from the mean electronic permittivity. The principal indices are listed lowest first, and the birefringence is their spread.", "Tensors have x along a and y in the plane of a and b, and a Born tensor is that of the atom at its site's listed position, with a row for each direction of the field. An element's sites are numbered in the structure's order.", "The structure's stability wasn't tested in HSE06.", "The values leave out spin–orbit coupling.", "The remaining notes are on the crystal's structure and ground state.", "In our tests on oxides, the gap in r²SCAN with a U missed measured ones by 0.5 eV on average, and was about as often too wide as too narrow.", "r²SCAN+U can choose the wrong magnetic order, or give one to a crystal that really has none."], "caution": "Some of these results are doubtful; see the notes after them.", "structure": {"cell": {"a": 4.616, "c": 9.071}, "sites": [["Mn", "2a", 0, 0, 0], ["Hf", "2a", 0, 0, 0.3322], ["Ti", "2a", 0, 0, 0.666], ["O", "4c", 0.1836, 0.1836, 0.8376], ["O", "4c", 0.1976, 0.1976, 0.1558], ["O", "4c", 0.2052, 0.2052, 0.5078]], "relaxed_in": "r²SCAN+U (U = 1.7 eV on Mn and 1.4 eV on Ti)", "starting_structure": "a calculated one from the Alexandria database"}, "values": {"electronic_permittivity": 5.95, "refractive_index": 2.44, "principal_refractive_indices": [2.387, 2.387, 2.541], "birefringence": 0.154, "reflectance_below_the_gap": 0.175, "electronic_polarisability_Å3_per_formula_unit": 14.4, "electronic_permittivity_tensor": [[5.7, 0, 0], [0, 5.7, 0], [0, 0, 6.46]], "born_charges_e": [{"site": "Mn", "mean": 4.95, "tensor": [[4.7, -0.91, 0], [-0.91, 4.7, 0], [0, 0, 5.45]]}, {"site": "Hf", "mean": 6.0, "tensor": [[5.68, -0.81, 0], [-0.81, 5.68, 0], [0, 0, 6.63]]}, {"site": "Ti", "mean": 6.36, "tensor": [[6.06, -0.86, 0], [-0.86, 6.06, 0], [0, 0, 6.98]]}, {"site": "O1", "mean": -2.83, "tensor": [[-2.51, -1.31, 0.06], [-1.31, -2.51, 0.06], [0.07, 0.07, -3.49]]}, {"site": "O2", "mean": -2.87, "tensor": [[-2.76, -1.6, -0.2], [-1.6, -2.76, -0.2], [-0.27, -0.27, -3.08]]}, {"site": "O3", "mean": -2.95, "tensor": [[-2.95, -1.77, 0.35], [-1.77, -2.95, 0.35], [0.19, 0.19, -2.96]]}]}, "ground_state": {"method": "r²SCAN+U", "program": "dft", "energy_above_hull_meV_per_atom": 58, "magnetic_order": "antiferromagnetic"}, "notes_on_the_results": {"notes": ["Where the gap without exact exchange is narrow or closed, as it is here, HSE06's electronic permittivity can be far off."]}, "run_times": {"this_property": ["HSE06 single point (36 atoms, 24 k-points, spin-polarised): 1.8 min on 16 vCPUs (Intel Xeon).", "HSE06 DFPT permittivity and Born charges with their ground state (36 atoms, 24 k-points, further k-points of its own for the field's response, spin-polarised): 19 min on 32 vCPUs (Intel Xeon).", "Together these used 11 vCPU-hours."]}}